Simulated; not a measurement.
{"formula": "Sc3NiRh2", "space_group": "P4/mmm", "property": "plasma frequency and Fermi velocity", "method": {"name": "r²SCAN", "program": "The DFT code and BoltzTraP2 26.3.1", "known_error": "In our tests on 28 metals, its plasma frequencies missed the measured ones by 13% in the median and were mostly too high, most of all in the magnets Fe and FeSn, at 1.7 and 2.6 times the measured."}, "notes": ["BoltzTraP2 interpolated the bands from 216 irreducible k-points. The sums over the Fermi surface are at 300 K, without spin–orbit coupling. The plasma frequency is Drude's, unscreened. All electrons are taken to have one mean free path λ, which isn't calculated. Correlations that make electrons heavier are left out."], "structure": {"cell": {"a": 3.181, "c": 9.631}, "sites": [["Sc", "1a", 0, 0, 0], ["Sc", "2g", 0, 0, 0.3378], ["Ni", "1d", 0.5, 0.5, 0.5], ["Rh", "2h", 0.5, 0.5, 0.1694]], "relaxed_in": "r²SCAN", "starting_structure": "a calculated one from the Alexandria database"}, "values": {"plasma_frequency_eV": 4.64, "rms_fermi_velocity_1e5_m_per_s": 5.35, "resistivity_times_mean_free_path_1e-16_ohm_m2": 13.1, "lowest_plasma_frequency_eV": 3.79, "highest_plasma_frequency_eV": 5.98, "resistivity_times_mean_free_path_along_best_axis_1e-16_ohm_m2": 8.47, "resistivity_times_mean_free_path_along_worst_axis_1e-16_ohm_m2": 18.0}, "ground_state": {"method": "r²SCAN", "program": "dft", "energy_above_hull_meV_per_atom": 10, "magnetic_order": "none"}, "notes_on_the_results": {"notes": ["The plasma frequency is 3.79 eV in the ab plane and 5.98 along c, with a root mean square of 4.64. On their own k-mesh, these sums have 0.47 states per eV and atom at the Fermi level.", "The resistivity times λ is 18.0 × 10⁻¹⁶ Ω m² in the ab plane and 8.47 along c, with a harmonic mean of 13.1."]}, "run_times": {"this_property": ["r²SCAN single point with band energies, 3 runs (6 atoms, 432 k-points): from 13 s (bands at 84 k-points) to 22 s (bands at 320 k-points) on 4 vCPUs (AMD EPYC), summing to 51 s.", "BoltzTraP2, band interpolation and Boltzmann transport, 2 runs (6 atoms, 6 bands): 7 s (84 irreducible k-points) and 8 s (216 irreducible k-points) on 4 vCPUs (AMD EPYC).", "Together these used 4.4 vCPU-minutes."]}}